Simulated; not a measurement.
{"what": "the Ge 2p, O 1s and Al 2p XPS lines at a defect", "defect": "a dangling bond on Ge, backed by three Ge", "place": "0.3 Å into the Ge from interface 1, the upper (001) face of Ge under Al₂O₃", "stack": "Al₂O₃ on Ge(001)", "model": "The clean cell has 242 atoms and is 11.4 × 11.4 Å in the plane. It repeats 17 Å of Ge and 13 Å of amorphous Al₂O₃, with no vacuum. The cell is a periodic stack of 17 Å of Ge(001), at its own r²SCAN lattice in the plane, and 13 Å of amorphous Al₂O₃, of about 3.1 g/cm³. The channel's two faces have 25 Ge–O and 4 Ge–H bonds, and 2 Ge–Ge between their own atoms. The film has just enough oxygen to close every shell. The learned potentials NEP89 and PET-MAD melted the film and cooled it over about 140 ps, with restraints that kept the faces' chosen bonds, the layers and a small dipole, and kept it from crystallising. It was chosen from several such quenches for a clean gap and a weak field in the channel, in r²SCAN. r²SCAN made and undid 12 defects in it, to let it settle, and relaxed its atoms and its period. A real interface has many local structures, and this is only one model. ", "method": "XPS binding energies by ΔSCF in VASP 6.6.1, with plane waves to 420 eV and PAW potentials, in the screened hybrid HSE06, the meta-GGA r²SCAN and the GGA PBEsol, each self-consistent. A binding energy is the total energy with one core electron taken from one atom, less the ground state's, with the atoms held. The valence electrons relax about the hole. The hole is spherical and has no spin, and the other core electrons are frozen, so there are no multiplets, spin–orbit splittings, satellites or widths. The structures were relaxed beforehand in our DFT code's HSE06. The runs have the one k-point (¼, ¼, ¼). The electron leaves the cell, and the hole's periodic images are removed by this study's own solution of Komsa and Pasquarello's model, with the layers' calculated optical permittivities. That leaves a lone hole at its nearest interface, with the thick layer on each side going on for ever, and with any layer of under 8.5 Å between them as it is. No layer has free carriers. The defect has the lowest form that a search found near its site, from starts that were built by rule or proposed by learned potentials. It's named as it was built, and its bonds show what it became. Only a few of the added and near atoms have a hole. Most near ones were picked for a bond to an added atom or for the largest change of their potential in our DFT code, so they aren't typical. Each charge has the spin that a search for lower electronic states found in our DFT code, and keeps it with the hole. Of the charges that stayed at the defect, those given are up to three that HSE06 has lowest as the Fermi level crosses the gap of Ge, with the one at its top, and the neutral one of a bare O vacancy. None under −4 was tried, and those over +4 only for some impurities and added protons. The defect's own images are removed by that model too, with static permittivities, and its cell is lined up with the clean stack at the far atoms. The PAW files are Al_GW, Ge_d_GW, H and O. VASP's warning from BRMIX comes once, as a charged cell's run starts from neutral atoms' densities, and is harmless there. Where mixing didn't settle, a run went on by direct minimisation, and any error from FEXCP is that first try's.", "known_errors": "Against measurements, this study's HSE06 values (r²SCAN's at metals) were off on average by 0.32 eV (28.4%) in 55 shifts of atoms at interfaces or defects (with the right sign in 50 of the 51 of 0.3 eV or more), 0.33 eV (12.1%) in 16 shifts between layers (with the right sign in 16 of the 16 of 0.3 eV or more) and 0.42 eV (42% of a typical shift of 1 eV) in 38 lines counted from another element's or from a metal's Fermi level. Our marks are 25% with nine right signs in ten for each of the first two groups, and 0.5 eV for the third. By those, the first misses. Without GeO₂'s values, whose miss led us to change Ge's PAW file, the first group was 0.29 eV (26.6%) off, and the first misses. 49 more measured values have no calculated one. A measured peak's assignment to a bonding is itself often inferred, and some were measured on another shell, as Ga's and Ge's 3d. Of the shifts in the first two groups, Ge's 5 were 0.70 eV (39%) off, too small; O's 12 were 0.50 eV (32.1%) off. As a test of the frozen core, HSE06's shifts between gas molecules were set against all-electron ΔSCF in PySCF: Ge 2p was, on average over 4 shifts, 0.04 eV (1%) too large; O 1s was, on average over 15 shifts, 0.02 eV (1%) off; Al 2p was, on average over 2 shifts, 0.15 eV (12%) off. In r²SCAN, a cell of twice the area moved six shifts in three clean stacks by up to 0.04 eV (4% of a shift of 1 eV), and a 4 × 4 mesh of k-points by up to 0.01. A shift between two layers includes this model's interface dipole. Its error can only be judged from the band offsets, which have the functional's own error too. In our DFT code's HSE06 its barrier for holes from Ge into amorphous Al₂O₃, as a mean over its interfaces, is 0.90 eV (28%) under one laboratory's measurement. Over this study's defects the size checks average 0.02, 0.03 and 0.07 eV at charges 0, ±1 and ±2 (about 9, 3 and 6% of the initial-state changes), though far-reaching forms have none. At ±3 and ±4, where few have one, the correction for the defect's images averages 0.4 eV (25%). No higher charge has one, so those are the least sure. ", "notes": ["With the defect in charge +1, 8 bonds beyond the defect's own atoms have formed or broken, so the changes include a rearrangement of the stack.", "A hole and its periodic images can pull an empty level under the filled ones, and the lowest state then has electrons in that level, which sudden photoemission need not put there. Where that happened or was likely, or the run didn't settle, the value is instead that of the state which direct minimisation reaches from the ground state's orbitals, with no empty bands, of which VASP warns. That is so in r²SCAN and PBEsol for Ge93 in charge +1, and in PBEsol for O189 in charge +1."], "conventions": "A shift is positive where the binding energy is higher, and counts from a layer's mean line in the clean stack: Ge 2p from that of the Ge and O 1s and Al 2p from that of the amorphous Al₂O₃. A mean line is that of the layer's regular inner atoms, with their mean initial state and the mean screening of up to three of them. A shift's initial-state part is that of the core's Kohn–Sham level in the ground state, and its final-state part is the rest, which comes from how the hole is screened. Each binding energy is calculated as a difference from the same line in a gas, and put on an absolute scale by the measured O 1s at 539.9 eV in H₂O (as given in Huang, J. Chem. Theory Comput., 20, 7990, 2024) and Al 2p at 79.33 eV in Al(C₅H₇O₂)₃ (as given in Schaaf, Lawrence Berkeley Laboratory preprint LBL-4176, 1975, on an old scale that is probably about 0.2 eV low). A shift uses no measured value. The valence edge of Ge is its bulk's, at the layer's middle in the clean stack, in each functional's own bands, and a crystal's includes spin–orbit coupling. Its distance from this cell's last filled level is our DFT code's, with r²SCAN's for PBEsol. A measurement from the Fermi level is higher by that level's height over the edge. An IAO charge is an atom's charge in our DFT code's intrinsic atomic orbitals, in HSE06, without the hole. Atoms keep their numbers in the clean stack. A depth counts from the plane that divides two layers, which an interface's own atoms can lie on either side of. Interface 1 is the upper (001) face of Ge under Al₂O₃. Interface 2 is the lower (001) face of Ge under Al₂O₃. Added atoms follow the last. A change is an atom's binding energy with the defect, less its own in the clean stack. Places in Å count from the defect's centre, with z across the layers. A size check is what a cell of twice the area, relaxed again, would add to a line's initial-state part, going by the potential at that atom in our DFT code's HSE06. The values don't include it.", "mean_lines_of_the_clean_stack": [{"line": "Ge 2p", "layer": "Ge", "inner_atoms": 64, "of_which_a_hole_counts_in_the_mean": 1, "shift_eV": "the zero", "Ge 2p binding energy from the valence edge of Ge, less that of gaseous GeH₄ from the vacuum, eV": {"HSE06": -7.52, "r²SCAN": -7.44, "PBEsol": -7.23}, "standard_deviation_of_their_initial_state_shifts_in_PBEsol_eV": 0.06, "slope_of_the_layer's_initial_state_shifts_along_z_in_PBEsol_eV_per_nm": 0.0, "part of the line that is screening by the other layers, in the continuum model, eV": 0.02}, {"line": "Al 2p", "layer": "amorphous Al₂O₃", "inner_atoms": 34, "of_which_a_hole_counts_in_the_mean": 3, "shift_eV": "the zero", "Al 2p binding energy from the valence edge of Ge, eV": {"HSE06": 74.2, "r²SCAN": 74.43, "PBEsol": 74.59}, "standard_deviation_of_their_initial_state_shifts_in_PBEsol_eV": 0.36, "slope_of_the_layer's_initial_state_shifts_along_z_in_PBEsol_eV_per_nm": 0.0, "part of the line that is screening by the other layers, in the continuum model, eV": -0.17}, {"line": "O 1s", "layer": "amorphous Al₂O₃", "inner_atoms": 52, "of_which_a_hole_counts_in_the_mean": 3, "shift_eV": "the zero", "O 1s binding energy from the valence edge of Ge, eV": {"HSE06": 530.68, "r²SCAN": 530.97, "PBEsol": 531.19}, "standard_deviation_of_their_initial_state_shifts_in_PBEsol_eV": 0.46, "slope_of_the_layer's_initial_state_shifts_along_z_in_PBEsol_eV_per_nm": 0.0, "part of the line that is screening by the other layers, in the continuum model, eV": -0.18}], "the_same_atoms_in_the_clean_stack": [{"atom": "Ge93", "place": "0.7 Å into the Ge from interface 1", "bonds_angstrom": {"H104": 1.517, "Ge87": 2.408, "Ge82": 2.411, "Ge94": 2.502}, "iao_charge": 0.1, "Ge 2p shift, eV": {"HSE06": -0.4, "r²SCAN": -0.4, "PBEsol": -0.39}, "parts_of_PBEsol's_shift_eV": {"initial_state": -0.46, "final_state": 0.07}}, {"atom": "O189", "place": "2.5 Å into the amorphous Al₂O₃ from interface 1", "bonds_angstrom": {"Al147": 1.684, "Al153": 1.717}, "bond_angles_degrees": [120], "iao_charge": -0.96, "O 1s shift, eV": {"HSE06": -2.04, "r²SCAN": -2.03, "PBEsol": -1.93}, "parts_of_PBEsol's_shift_eV": {"initial_state": -1.57, "final_state": -0.36}}, {"atom": "Al147", "place": "3.5 Å into the amorphous Al₂O₃ from interface 1", "bonds_angstrom": {"O189": 1.684, "O220": 1.803, "O194": 1.806, "O208": 1.831}, "iao_charge": 1.34, "Al 2p shift, eV": {"HSE06": -0.54, "r²SCAN": -0.55, "PBEsol": -0.5}, "parts_of_PBEsol's_shift_eV": {"initial_state": -0.39, "final_state": -0.11}}], "with_the_defect": [{"charge": "+1", "net_spin_moment_mu_B": 0, "Fermi levels at which our DFT code's HSE06 has it lowest of the charges that stayed at the defect, in eV over the valence edge of Ge where that layer comes nearest, in a gap of 0.67 eV": [0.0], "place": "0.3 Å into the Ge from interface 1", "new_bonds_angstrom": {"Ge93–O189": 1.84, "Al120–O207": 1.86, "Al147–O234": 1.98, "O220–Al229": 1.96}, "broken_bonds_angstrom": {"Ge94–O131": 2.83, "Al123–O220": 2.89, "Al160–O234": 2.67, "O167–Al229": 2.29, "O207–Al209": 2.74}, "atoms_with_a_hole": [{"atom": "Ge93", "which": "0.0 Å from the defect's centre", "place": "0.3 Å into the Ge from interface 1", "bonds_angstrom": {"O189": 1.844, "Ge82": 2.493, "Ge94": 2.543, "Ge87": 2.55}, "iao_charge": 0.55, "Ge 2p shift, eV": {"HSE06": 0.81, "r²SCAN": 0.73, "PBEsol": 0.62}, "parts_of_PBEsol's_shift_eV": {"initial_state": 0.46, "final_state": 0.16}, "change_eV": {"HSE06": 1.21, "r²SCAN": 1.13, "PBEsol": 1.01}, "parts_of_PBEsol's_change_eV": {"initial_state": 0.92, "final_state": 0.09}, "size_check_eV": -0.01}, {"atom": "O189", "which": "1.8 Å from the defect's centre", "place": "1.5 Å into the amorphous Al₂O₃ from interface 1", "bonds_angstrom": {"Ge93": 1.844, "Al147": 1.847, "Al153": 1.922}, "bond_angles_degrees": [105, 116, 136], "iao_charge": -0.79, "O 1s shift, eV": {"HSE06": 0.17, "r²SCAN": 0.06, "PBEsol": 0.02}, "parts_of_PBEsol's_shift_eV": {"initial_state": 1.11, "final_state": -1.09}, "change_eV": {"HSE06": 2.21, "r²SCAN": 2.09, "PBEsol": 1.95}, "parts_of_PBEsol's_change_eV": {"initial_state": 2.67, "final_state": -0.72}, "size_check_eV": -0.04}, {"atom": "Al147", "which": "3.4 Å from the defect's centre", "place": "2.9 Å into the amorphous Al₂O₃ from interface 1", "bonds_angstrom": {"O194": 1.79, "O189": 1.847, "O208": 1.898, "O220": 1.94, "O234": 1.977}, "iao_charge": 1.35, "Al 2p shift, eV": {"HSE06": 0.57, "r²SCAN": 0.52, "PBEsol": 0.45}, "parts_of_PBEsol's_shift_eV": {"initial_state": 0.72, "final_state": -0.27}, "change_eV": {"HSE06": 1.11, "r²SCAN": 1.07, "PBEsol": 0.95}, "parts_of_PBEsol's_change_eV": {"initial_state": 1.11, "final_state": -0.16}, "size_check_eV": -0.01}], "near_atoms_angstrom": {"Ge93": [0.0, 0.0, 0.0], "O189": [-0.16, 0.04, 1.84], "Ge82": [-1.88, 0.72, -1.47], "Ge94": [1.9, 1.68, -0.22], "Ge87": [0.68, -1.92, -1.53], "O131": [-0.43, 2.53, 1.14], "Al153": [0.59, 1.73, 2.36], "O105": [2.27, 1.87, 1.52], "O234": [-0.34, -2.72, 1.92], "Al147": [-0.35, -1.2, 3.19], "Ge77": [-0.61, 2.26, -2.96], "Ge78": [2.28, -0.66, -2.94], "O107": [2.64, -2.6, 0.97], "Ge85": [0.92, 3.57, -1.5], "Ge96": [2.01, -3.52, -0.36], "Ge86": [3.76, 0.66, -1.4], "O126": [1.64, 0.98, 3.64]}, "PBEsol's initial-state changes of the near atoms' lines, with no hole, eV": {"Ge93 2p": 0.92, "O189 1s": 2.67, "Ge82 2p": 0.3, "Ge94 2p": 0.18, "Ge87 2p": 0.33, "O131 1s": -0.48, "Al153 2p": 0.86, "O105 1s": 0.23, "O234 1s": 0.48, "Al147 2p": 1.11, "Ge77 2p": 0.25, "Ge78 2p": 0.31, "O107 1s": 0.44, "Ge85 2p": 0.28, "Ge96 2p": 0.3, "Ge86 2p": 0.4, "O126 1s": -0.33}}], "agreement_of_the_functionals_on_the_changes": {"margin": 0.1, "all methods": {"on_each_atom's_sign": {"agree": 3, "disagree": 0}, "on_each_pair's_order": {"agree": 2, "disagree": 0, "too_close_to_tell": 1}}, "r²SCAN against HSE06": {"on_each_atom's_sign": {"agree": 3, "disagree": 0}, "on_each_pair's_order": {"agree": 2, "disagree": 0, "too_close_to_tell": 1}, "mean_difference": -0.08, "mean_absolute_difference_as_percent_of_the_mean_size": 5.3, "mean_absolute_difference_in_changes_between_atoms_as_percent_of_their_mean_size": 7.3}, "PBEsol against HSE06": {"on_each_atom's_sign": {"agree": 3, "disagree": 0}, "on_each_pair's_order": {"agree": 2, "disagree": 0, "too_close_to_tell": 1}, "mean_difference": -0.207, "mean_absolute_difference_as_percent_of_the_mean_size": 13.7, "mean_absolute_difference_in_changes_between_atoms_as_percent_of_their_mean_size": 9.1}}, "median minutes for one hole on 32 CPUs, with each functional starting from the last one's orbitals": {"PBEsol": 7.9, "r²SCAN": 10.0, "HSE06": 67.6}, "run_times": ["single points of the ground state in VASP, in PBEsol, then r²SCAN, then HSE06, 2 runs (241 to 242 atoms): 6,110 to 6,509 s each on 32 vCPUs (AMD EPYC, Intel Xeon).", "single points with a core hole in VASP, in PBEsol, then r²SCAN, then HSE06, 13 runs (241 to 242 atoms): 3,131 to 12,195 s each on 32 vCPUs (AMD EPYC, Intel Xeon).", "single points with a core hole and no empty bands in VASP, from PBEsol's ground state, in PBEsol, then r²SCAN (241 atoms): 1,191 s on 32 vCPUs (AMD EPYC).", "single points with a core hole and no empty bands in VASP, from PBEsol's ground state, in PBEsol (241 atoms): 400 s on 32 vCPUs (AMD EPYC)."]}